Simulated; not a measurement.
{"layers_of": "N(CH3)3", "formula": "C3H9N", "series": "Only the coverage changes.", "face": "Al₃Ta(110)", "about": "Part of a network of reactions for the thermal atomic layer deposition of Al3Ta on itself. The slab was cut from the crystal at rev-vdW-DF2's lattice (a = 3.846, c = 8.550 Å), and is 8.1 Å thick, with its lowest 57% of atoms held and Al outermost. In rev-vdW-DF2 it had the lowest surface energy of 23 endings of 9 low-index faces that aren't polar, each in its smallest cell, at chemical potentials midway between those of the film's equilibria with its two neighbouring solids. In rev-vdW-DF2's tests of this slab with Cl, CO and an adatom, a finer k-mesh than the energies' moved an energy of adsorption by up to 0.01 eV (0.7%), a wider cell (where the site was the same) by 0.01 eV (0.6%), and more held layers by 0.04 eV (2.3%), where the percentages are of those energies' mean size.", "method": "Plane-wave PAW DFT in our DFT code. rev-vdW-DF2 made the structures and vibrations, from starts that learned potentials proposed, and r²SCAN+rVV10, optB88-vdW and RPBE are single points on those structures. optB88-vdW is close kin to rev-vdW-DF2, so their agreement shows little. RPBE has no dispersion, so it binds large fragments too weakly, to the slab and to each other. A star marks what is adsorbed. Energies are electronic, with no zero-point energy unless they say so. PET-MAD ran with D3 dispersion. The slab is Al66Ta18, with its lowest 48 atoms held, in a cell of 1.40 nm² by 25 Å, with a dipole correction. Its k-mesh is 2×2 shifted for structures and 3×3 for energies, which are extrapolated from a Gaussian smearing of 0.2 eV. Each energy had a search for lower electronic states. rev-vdW-DF2's also tested for a magnet, and the other methods have spin only where it found one. Each layer is the lowest that was found with every copy whole and touching the slab, and with no atom of the slab over about 1.8 Å from its site. It has to repeat with the cell, so an order that doesn't fit is missed. Copies may not come within bonding distance, of about 1.25 single bonds, except by metal, Si or B atoms, or as bare P. Nothing here tests a layer against breaking up, or against a compound of the film.", "known_errors": ["Against 9 binding energies of H, O and small molecules on Ru, Rh and Ir, derived from measurements, the mean absolute error was 0.33 eV (29% of the mean size) in rev-vdW-DF2, 0.49 (43%) in r²SCAN+rVV10, 0.33 (29%) in optB88-vdW and 0.29 (25%) in RPBE. In rev-vdW-DF2, all of them were too strong. RPBE's error is mostly that of NH₃ and two alkanes, which it binds too weakly or not at all. In rev-vdW-DF2, 7 differences between them of over 0.2 eV (0.61 on average) were 25% off, and 100% had the right sign. So rev-vdW-DF2 missed our pass mark (0.2 eV and 25%, with differences under 50% off and 85% right in sign). Trends between faces are barely tested. No measured case had a halogen, a precursor or a large ligand, or was on Mo or a compound.", "Against the 7 densest layers seen in vacuum on Ru and Rh, the mean absolute error was 0.10 of a layer (17% of the mean size) in rev-vdW-DF2, 0.14 (23%) in r²SCAN+rVV10, 0.10 (17%) in optB88-vdW and 0.08 (14%) in RPBE. Ours end where one more molecule binds by under 30 kT, partly at assumed temperatures, and Cl's and Br's were 56% and 31% too dense in rev-vdW-DF2, though slow sticking may limit the measured ones. Against 2 measured falls of binding with coverage on Ru, the mean absolute error was 0.18 eV (41% of the mean size) in rev-vdW-DF2, 0.15 (34%) in r²SCAN+rVV10, 0.18 (40%) in optB88-vdW and 0.07 (16%) in RPBE. So rev-vdW-DF2 met our pass mark (20% in the layers, and 0.2 eV and 50% in the falls). No measured case was of a large ligand, or on Mo or a compound.", "For 42 random fragments and faces, a search twice as long from another seed differed by 0.010 eV a copy on average over 216 counts (4% of their mean change with coverage), and 0.24 at worst, where no atom of the slab had moved by over 0.8 Å. Where one had, it was 0.037 eV a copy on average over 69 counts (11% of their mean change with coverage), and 0.23 at worst.", "In 54 random cases with no spin in the narrower cells, VASP's r²SCAN+rVV10 gave the changes in a copy's mean energy with coverage within 0.011 eV of this program's on average (2.4% of their mean size), and 0.05 eV at worst."], "search": "At each count the learned potential PET-MAD began 80 to 96 relaxations, of ordered and random arrangements and of changes to the lowest. Another learned potential also ranked the lowest, with short anneals. DFT relaxed up to 4 of each count, and a lower one may exist.", "reaction": "N(CH3)3(g) → N(CH3)3*", "how_to_read": "A further copy's energy is the mean for those added since the row before. Structures have z from the clean slab's highest atom, and leave out H. Distances between copies leave out H.", "clean_face_in_rev-vdW-DF2": {"sides_Å": [[10.88, 0.0], [-2.72, 12.82]], "repeats_of_its_smallest_cell": 6, "work_function_eV": 4.01, "highest_atoms_Å": "Ta 2.72 0.00 -1.26; Ta 8.16 0.00 -1.26; Ta 5.44 4.28 -1.26; Ta 0.00 4.27 -1.26; Ta 2.72 8.55 -1.26; Ta 8.16 8.55 -1.26; Al 5.44 0.00 -1.05; Al 0.00 0.00 -1.05; Al 8.16 4.28 -1.05; Al 2.72 4.27 -1.05; Al 5.44 8.55 -1.05; Al 0.00 8.55 -1.05; Al 6.80 2.14 0.00; Al 1.36 2.14 0.00; Al -1.36 6.41 0.00; Al 4.08 6.41 0.00; Al 6.80 10.69 0.00; Al 1.36 10.69 0.00; Al 4.08 2.14 0.00; Al 9.52 2.14 0.00; Al 6.80 6.41 0.00; Al 1.36 6.41 0.00; Al 4.08 10.69 0.00; Al -1.36 10.69 0.00"}, "layers": [{"copies": 1, "per_nm²": 0.7, "each_further_copy_eV": {"rev-vdW-DF2": -1.08, "r²SCAN+rVV10": -1.17, "optB88-vdW": -1.14, "RPBE": -0.29, "range": "0.88 eV, 96% of their mean size (0.09 eV without RPBE)", "signs": "agree"}, "in_rev-vdW-DF2": {"copies_by_their_bonds": {"N to 1 Al": 1}, "bonds_to_the_slab_Å": {"N–Al": "2.19"}, "mean_bader_charge_e": -0.11, "work_function_eV": 3.23, "largest_move_of_a_slab_atom_Å": 0.17, "structure_Å": "C 2.56 5.63 2.85; N 1.35 6.33 2.36; C 0.16 5.61 2.88; C 1.34 7.72 2.86"}}, {"copies": 2, "per_nm²": 1.4, "each_further_copy_eV": {"rev-vdW-DF2": -0.99, "r²SCAN+rVV10": -1.06, "optB88-vdW": -1.06, "RPBE": -0.14, "range": "0.92 eV, 113% of their mean size (0.07 eV without RPBE)", "signs": "agree"}, "mean_of_all_copies_eV": {"rev-vdW-DF2": -1.04, "r²SCAN+rVV10": -1.11, "optB88-vdW": -1.1, "RPBE": -0.22}, "in_rev-vdW-DF2": {"copies_by_their_bonds": {"N to 1 Al": 2}, "bonds_to_the_slab_Å": {"N–Al": "2.22"}, "to_the_nearest_other_copy_Å": "4.05", "mean_bader_charge_e": -0.13, "work_function_eV": 2.66, "largest_move_of_a_slab_atom_Å": 0.16, "structure_Å": "C 5.66 3.04 2.88; N 6.79 2.24 2.37; C 8.04 2.84 2.87; C 6.67 0.85 2.86; C 2.62 5.79 2.88; N 1.34 6.33 2.37; C 0.25 5.47 2.88; C 1.15 7.72 2.85"}}, {"copies": 3, "per_nm²": 2.2, "each_further_copy_eV": {"rev-vdW-DF2": -0.86, "r²SCAN+rVV10": -0.9, "optB88-vdW": -0.95, "RPBE": 0.05, "range": "1.00 eV, 145% of their mean size (0.09 eV without RPBE)", "signs": "differ, but only by RPBE's"}, "mean_of_all_copies_eV": {"rev-vdW-DF2": -0.98, "r²SCAN+rVV10": -1.04, "optB88-vdW": -1.05, "RPBE": -0.13}, "in_rev-vdW-DF2": {"copies_by_their_bonds": {"N to 1 Al": 3}, "bonds_to_the_slab_Å": {"N–Al": "2.24 to 2.26"}, "to_the_nearest_other_copy_Å": "3.81 to 4.25", "mean_bader_charge_e": -0.14, "work_function_eV": 2.25, "largest_move_of_a_slab_atom_Å": 0.15, "structure_Å": "C 5.27 11.43 2.93; N 3.98 10.94 2.39; C 3.66 9.62 2.96; C 2.93 11.91 2.76; C 0.12 1.44 2.88; N 1.38 2.04 2.38; C 1.50 3.43 2.86; C 2.50 1.23 2.89; C 5.58 5.82 2.95; N 6.89 6.19 2.39; C 7.34 7.49 2.95; C 7.86 5.13 2.76"}}, {"copies": 4, "per_nm²": 2.9, "each_further_copy_eV": {"rev-vdW-DF2": -0.34, "r²SCAN+rVV10": -0.36, "optB88-vdW": -0.45, "RPBE": 0.9, "range": "1.35 eV, 263% of their mean size (0.11 eV without RPBE)", "signs": "differ, but only by RPBE's"}, "mean_of_all_copies_eV": {"rev-vdW-DF2": -0.82, "r²SCAN+rVV10": -0.87, "optB88-vdW": -0.9, "RPBE": 0.13}, "in_rev-vdW-DF2": {"copies_by_their_bonds": {"N to 1 Al": 4}, "bonds_to_the_slab_Å": {"N–Al": "2.28 to 2.44"}, "to_the_nearest_other_copy_Å": "3.23 to 3.81", "work_function_eV": 2.03, "largest_move_of_a_slab_atom_Å": 0.17, "structure_Å": "C 3.22 9.81 2.95; N 3.97 10.95 2.39; C 3.28 12.23 2.67; C 5.30 11.00 3.01; C 8.00 5.10 2.80; N 6.77 5.83 2.45; C 5.61 4.99 2.80; C 6.71 7.09 3.18; C 2.67 2.12 2.97; N 1.35 2.42 2.40; C 0.35 1.47 2.91; C 0.96 3.79 2.77; C -0.60 8.86 2.63; N -1.11 10.23 2.55; C -2.43 10.29 3.18; C -0.20 11.15 3.23"}}], "denser_layers": "With 5 copies DFT's relaxations left no such layer: a copy rose out of contact with the slab (4 starts). So the last row is where the search ended, and a real layer may saturate before or after it.", "whether_the_methods_agree_on_further_copies": {"margin_eV": 0.05, "on_each_member's_sign": {"agree": 2, "disagree": 1, "too_close_to_tell": 1}, "on_each_pair's_order": {"agree": 6, "disagree": 0}}, "run_times": ["a search for a fragment's layers with the learned potential PET-MAD (188 atoms): 3,713 s on 16 vCPUs (AMD EPYC).", "anneals by molecular dynamics, and relaxations with a learned potential, and not DFT, 6 runs (97 to 162 atoms): 105 to 133 s each on one shared H100.", "relaxations with a learned potential, and not DFT, 6 runs (97 to 162 atoms): 1 to 3 s each on one shared H100.", "rev-vdW-DF2 relaxation of a slab in our DFT code, 23 runs (84 to 162 atoms): 35 to 887 s each on 16 vCPUs (AMD EPYC, Intel Xeon).", "rev-vdW-DF2 single point on a slab in our DFT code, with a search for lower electronic states, 6 runs (84 to 136 atoms): 18 to 395 s each on 16 vCPUs (AMD EPYC).", "r²SCAN+rVV10 single point on a slab in our DFT code, with a search for lower electronic states, 5 runs (84 to 136 atoms): 126 to 226 s each on 16 vCPUs (AMD EPYC).", "optB88-vdW single point on a slab in our DFT code, with a search for lower electronic states, 5 runs (84 to 136 atoms): 29 to 91 s each on 16 vCPUs (AMD EPYC).", "RPBE single point on a slab in our DFT code, with a search for lower electronic states, 5 runs (84 to 136 atoms): 28 to 70 s each on 16 vCPUs (AMD EPYC)."]}